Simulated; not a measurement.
{"formula": "YPd2Ge2", "space_group": "P4/nmm", "property": "relaxed structure and formation energy", "method": {"name": "r²SCAN", "program": "dft", "known_error": "On alloys and other crystals with few anions or none in our tests, it missed measured formation enthalpies by 0.05 eV per atom and volumes by 1.5% on average. Its competing phases and elements may have used any of our builds. Put on one zero, their energies agreed within 0.13 meV per atom in nine of ten, but about one magnetic run in fifty ended in another state."}, "notes": ["A learned potential took the relaxation's first steps, and DFT finished it. No distortion of lower symmetry was looked for, except any that an order of spins or orbitals brings, so the crystal may be unstable against one.", "The hull is built from a list of measured and predicted phases of these elements, in the same method. Most of those were relaxed by a learned potential and then loosely by DFT, which in a few left the potential's cell as it was.", "In our tests the cohesive energies of 22 transition metals missed by 0.4 eV per atom on average, and a compound carries its elements' errors in proportion.", "The states at the Fermi level are averaged over about 0.1 eV.", "A label such as Pd1 counts that element's sites, in the structure's order.", "The formation energy is relative to hcp Y (ferromagnetic in r²SCAN, unlike the real metal; the moments lower that metal by about 40 meV per Y atom), fcc Pd (ferromagnetic in r²SCAN, unlike the real metal; the moments lower that metal by about 10 meV per Pd atom) and diamond Ge."], "values": {"formation_energy_eV_per_atom": -0.801, "energy_above_hull_meV_per_atom": 36, "cohesive_energy_eV_per_atom": 4.82, "band_gap_eV": 0.0, "states_at_fermi_level_per_eV_per_atom": 0.48, "unenhanced_sommerfeld_coefficient_mJ_per_K2_per_mol_of_atoms": 1.13, "density_g_per_cm3": 8.11, "volume_Å3_per_atom": 18.31, "magnetic_order": "none", "dimensions_of_bonding": 3, "is_polar": false, "nearest_neighbours_Å": {"Pd–Ge": 2.42, "Y–Ge": 3.21}, "neighbours": {"Y": "8 Ge (4 at 3.21 and 4 at 3.34 Å) and 8 Pd (4 at 3.23 and 4 at 3.31 Å) [1 more Ge at 3.92 Å]", "Pd1": "4 Ge at 2.51 Å, 4 Pd at 2.99 Å and 4 Y at 3.31 Å", "Pd2": "5 Ge (1 at 2.42 and 4 at 2.51 Å) and 4 Y at 3.23 Å", "Ge1": "4 Pd at 2.51 Å, 4 Ge at 2.99 Å and 4 Y at 3.34 Å [distorted cuboctahedron]", "Ge2": "5 Pd (1 at 2.42 and 4 at 2.51 Å) and 4 Y at 3.21 Å"}, "lowest_mixture_of_other_formulas": [{"formula": "Y3Pd4Ge4", "space_group": "Immm", "share_of_atoms": 0.733, "formation_energy_eV_per_atom": -0.957, "structure_is_by_analogy": true}, {"formula": "PdGe", "space_group": "Pnma", "share_of_atoms": 0.267, "formation_energy_eV_per_atom": -0.418, "structure_is_from": "the Materials Project"}], "energy_above_that_mixture_meV_per_atom": 12}, "structure": {"origin_choice": 2, "cell": {"a": 4.223, "c": 10.267}, "sites": [["Y", "2c", 0.25, 0.25, 0.2486], ["Pd", "2a", 0.75, 0.25, 0], ["Pd", "2c", 0.25, 0.25, 0.6315], ["Ge", "2b", 0.75, 0.25, 0.5], ["Ge", "2c", 0.25, 0.25, 0.8672]], "relaxed_in": "r²SCAN", "before_relaxation": {"source": "a calculated one from the Alexandria database", "space_group": "P4/nmm", "origin_choice": 2, "cell": {"a": 4.271, "c": 10.284}, "sites": [["Y", "2c", 0.25, 0.25, 0.2488], ["Pd", "2a", 0.75, 0.25, 0], ["Pd", "2c", 0.25, 0.25, 0.633], ["Ge", "2b", 0.75, 0.25, 0.5], ["Ge", "2c", 0.25, 0.25, 0.8693]]}}, "notes_on_the_results": {"notes": ["The crystal lies 36 meV per atom above another structure of this formula, one built by analogy with a form of TbPd₂Ge₂, in space group I4/mmm. That structure has a formation energy of −0.837 eV per atom and 18.2 Å³ per atom, and is listed with 5 atoms in its primitive cell. On its own mesh of k-points, that structure's gap is zero in r²SCAN.", "The relaxed crystal is itself among the listed phases, one built by analogy with a form of YPt₂Ge₂.", "No lower state came from starting with parallel or opposed spins."]}, "run_times": {"relaxation_and_ground_state": ["The learned potential PET-MAD, first guess at the structure, which DFT may not use (10 atoms): 11 s on 4 vCPUs (AMD EPYC).", "r²SCAN single point, 9 runs (10 atoms): from 4 s (200 k-points, light settings) to 27 s (486 k-points) on 4 vCPUs, summing to 2.2 min.", "r²SCAN single point, 3 runs (20 atoms, spin-polarised, light settings): from 12 s (98 k-points) to 20 s (108 k-points) on 16 vCPUs (AMD EPYC), summing to 46 s.", "r²SCAN relaxation (10 atoms, 200 k-points, 5 steps): 15 s on 4 vCPUs (AMD EPYC).", "r²SCAN relaxation (10 atoms, 486 k-points, 5 steps): 12 s on 16 vCPUs (AMD EPYC).", "r²SCAN single point with band energies (10 atoms, 256 k-points, bands at 126 k-points): 9 s on 16 vCPUs (AMD EPYC).", "Together these used 28 vCPU-minutes."]}}